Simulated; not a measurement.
{"material": "ZrO2 with Cd on 9.38% of the cation sites and compensating vacancies on 4.69% of the O sites, stress-free", "wanted": "its permittivity, stiffness and piezoelectric constants", "series": ["ZrO2 with 3 X on cation sites and 3 anion vacancies, in a cell of 32 formula units, stress-free: the element X changes", "Fluorite oxides with 3 Cd on cation sites and 3 anion vacancies, in a cell of 32 formula units, stress-free: the host changes", "ZrO2 with n Cd on cation sites and n anion vacancies, in a cell of 32 formula units, stress-free: the number n changes"], "method": "Plane-wave PAW DFT in our DFT code, at 0 K, in a neutral periodic cell of 32 formula units, Zr29Cd3O61, with a smooth cutoff centred at 570 eV (510 in HSE06). Structures were searched with the learned potential PET-MAD, and relaxed on the forces of r²SCAN+rVV10. The cations are in one fixed quasi-random arrangement. Vacancies and guest anions are on the lowest sites that a search of each stress-free phase found. The search for the tetragonal phase leans against forms in which Hf and Zr lose their eighth bond, so such a form can lie lower. The cell's edges are relaxed and its angles held, but for the monoclinic one. Values in r²SCAN, PBEsol, LDA and HSE06 are each relaxed again in that functional, on its own lattice. Gaps are between the last filled and the first empty level on four k-points that include Γ, after a search for lower electronic states. Optical permittivities and Born charges are by perturbation theory, on k-points that our DFT code refines. The ions' harmonic response, the stiffness and the Berry phases are by finite differences on the k-point (¼, ¼, ¼), and in HSE06 on those four points.", "definitions": "Permittivities are relative and at fixed strain, stiffnesses are at fixed field, and piezoelectric constants are the proper ones. All are those of one domain, with no part from moving walls, hopping defects or a change of phase. Axes 1, 2 and 3 are x, y and z, which lie along or near each cell's a, b and c. In the polar phase a is the long axis, and c points along the polarisation as counted from the fluorite structure. The tetragonal phase has a cell like the fluorite's, and its fourfold axis is that of its largest shift, which is usually a. d33f is along c, with the plane across it clamped. A mean is a third of the trace. The effective polar frequency is that at which one vibration with all the Born charges' strength would give the ions' part of the permittivity. The shifts are means along axis 3, for a field or a strain along it, and linearity is tested only there. Coordinations are Hoppe's effective ones.", "known_errors": ["Mean errors of r²SCAN+rVV10 against measurements at room temperature, with marks that were set beforehand: monoclinic and polar fluorites' static permittivity, 17% on 4 values (mark 25%); bulk yttria-stabilised zirconia's static permittivity, 21% on 4 values (mark 20%) and 44% on 1 change with doping, which misses; doped tetragonal and cubic films' static permittivity, 41% on 6 values (mark 25%), which misses; yttria-stabilised zirconia's optical permittivity, 9% on 1 value (mark 10%).", "For HfO2 and its alloys alone, the sizes were off by these amounts: static permittivity −31 to +145% (8 values).", "For ZrO2 and its alloys alone, the sizes were off by these amounts: static permittivity −11 to +27% (6 values); optical permittivity +9% (1 value).", "Laboratories differ by up to about half on these permittivities. Stiffnesses, piezoelectric constants, strained films and uncompensated vacancies weren't checked against measurements.", "Against denser k-meshes, in one or two doped cells, the semilocal permittivities, stiffnesses and e33 moved by 0.2% at most, and the shears' e by under 2%, but the one k-point splits tetragonal HfO2's two equal principal values by up to 6%.", "In 16 polar cells VASP, along our DFT code's patterns of shifts, differed on average by 2.9% in the ions' part of ε33, 3.7% in e33 and 0.6% in C33.", "In 3 doped hafnias, the standard deviation between two or three quasi-random arrangements was 0 to 2% in the monoclinic phase's mean static permittivity, 1 to 5% in the polar one's, 18 to 39% in the tetragonal one's and 7 to 43% in e33.", "In 5 doped zirconias, the standard deviation between two or three quasi-random arrangements was 0 to 1% in the monoclinic phase's mean static permittivity, 1 to 10% in the polar one's, 2 to 7% in the tetragonal one's and 3 to 32% in e33."], "doubts": ["Some of these results are doubtful; see the notes after them."], "phases": {"polar orthorhombic (Pca2₁)": {"mean_static_permittivity": {"r²SCAN+rVV10": 32.7, "r²SCAN": 31.2, "PBEsol": 33.3, "HSE06": 29.6}, "static_permittivity_11_22_33": {"r²SCAN+rVV10": [24.5, 28.4, 45.1], "r²SCAN": [24.8, 28.5, 40.4], "PBEsol": [26.0, 29.9, 44.0], "HSE06": [24.3, 27.2, 37.3]}, "mean_optical_permittivity": {"r²SCAN+rVV10": 4.94, "r²SCAN": 4.92, "PBEsol": 5.4, "HSE06": 4.57}, "e33_C_per_m2": {"r²SCAN+rVV10": 0.81, "r²SCAN": 0.7, "PBEsol": 0.63, "HSE06": 0.78}, "e31_C_per_m2": {"r²SCAN+rVV10": 1.74, "r²SCAN": 0.8, "PBEsol": 1.35, "HSE06": 0.71}, "e32_C_per_m2": {"r²SCAN+rVV10": -0.9, "r²SCAN": -0.85, "PBEsol": -0.76, "HSE06": -0.71}, "e15_C_per_m2": {"r²SCAN+rVV10": 0.46, "r²SCAN": 0.32, "PBEsol": 0.42, "HSE06": 0.29}, "e24_C_per_m2": {"r²SCAN+rVV10": 0.76, "r²SCAN": 0.74, "PBEsol": 0.78, "HSE06": 0.67}, "d33_pm_per_V": {"r²SCAN+rVV10": 2.2, "r²SCAN": 2.6, "PBEsol": 1.8, "HSE06": 2.7}, "d31_pm_per_V": {"r²SCAN+rVV10": 8.1, "r²SCAN": 4.1, "PBEsol": 6.6, "HSE06": 3.6}, "d32_pm_per_V": {"r²SCAN+rVV10": -6.1, "r²SCAN": -4.6, "PBEsol": -5.2, "HSE06": -4.0}, "d15_pm_per_V": {"r²SCAN+rVV10": 9.8, "r²SCAN": 6.9, "PBEsol": 9.4, "HSE06": 6.6}, "d24_pm_per_V": {"r²SCAN+rVV10": 13.5, "r²SCAN": 13.1, "PBEsol": 15.0, "HSE06": 11.5}, "d33f_pm_per_V": {"r²SCAN+rVV10": 2.19, "r²SCAN": 1.93, "PBEsol": 1.77, "HSE06": 2.14}, "C11_C22_C33_GPa": {"r²SCAN+rVV10": [284, 369, 369], "r²SCAN": [279, 361, 359], "PBEsol": [277, 352, 352], "HSE06": [273, 370, 363]}, "C23_C13_C12_GPa": {"r²SCAN+rVV10": [138, 102, 130], "r²SCAN": [132, 95, 121], "PBEsol": [133, 103, 125], "HSE06": [131, 86, 117]}, "C44_C55_C66_GPa": {"r²SCAN+rVV10": [61, 52, 68], "r²SCAN": [61, 52, 69], "PBEsol": [57, 50, 65], "HSE06": [64, 52, 70]}, "Hill_bulk_and_shear_moduli_GPa": {"r²SCAN+rVV10": [193, 75], "r²SCAN": [186, 76], "PBEsol": [187, 71], "HSE06": [182, 77]}, "gap_eV": {"r²SCAN+rVV10": 3.78, "r²SCAN": 3.8, "PBEsol": 3.33, "HSE06": 4.89}, "lattice_constants_A": {"r²SCAN+rVV10": [5.238, 5.087, 5.138], "r²SCAN": [5.259, 5.097, 5.151], "PBEsol": [5.227, 5.075, 5.127], "HSE06": [5.245, 5.082, 5.136]}, "no_value": {"LDA": "It relaxed to a structure nearer to the tetragonal phase. It ended 0.31 Å rms from the pure tetragonal phase, with 3 atoms over 0.7 Å from its sites, and 30% of the way to the polar phase."}, "what_explains_them_in_r²SCAN+rVV10": {"volume_per_cation_site_A3": 34.22, "density_g_per_cm3": 6.003, "by_element": {"Cd": {"coordination": 5.9, "bond_A": 2.303, "bader_charge_e": 1.35, "mean_born_charge_e": 2.54, "shift_against_O_pm_per_MV_per_cm": 14.46, "shift_against_O_pm_per_percent_of_strain": -1.0}, "Zr": {"coordination": 6.4, "bond_A": 2.135, "bader_charge_e": 2.68, "mean_born_charge_e": 5.32, "shift_against_O_pm_per_MV_per_cm": 10.57, "shift_against_O_pm_per_percent_of_strain": 0.37}, "O": {"coordination": 3.3, "bond_A": 2.143, "bader_charge_e": -1.34, "mean_born_charge_e": -2.66}}, "largest_shear_stress_that_the_held_shape_leaves_GPa": 0.7, "anions'_mean_polar_shift_A": 0.209, "vacancies'_and_guest_anions'_sites": [{"what": "anion vacancy", "bonded_sites": ["Cd", "Zr", "Zr"], "nearest_dopant_A": 2.0, "nearest_vacancy_A": 3.0}, {"what": "anion vacancy", "bonded_sites": ["Zr", "Zr", "Zr"], "nearest_dopant_A": 3.5, "nearest_vacancy_A": 3.0}, {"what": "anion vacancy", "bonded_sites": ["Cd", "Zr", "Zr"], "nearest_dopant_A": 2.0, "nearest_vacancy_A": 6.4}], "effective_polar_frequency_per_cm": 250, "ions'_part_of_the_permittivity_33": {"linear": 40.2, "between fields of ±1 MV/cm": 218.7}, "with_the_ions_clamped": {"e33_C_per_m2": 0.47, "C33_GPa": 415}, "ions'_part_of_e33_C_per_m2": {"linear": 0.34, "between strains of ±0.5%": 0.36}}}, "tetragonal (P4₂/nmc)": {"mean_static_permittivity": {"r²SCAN+rVV10": 31.8, "r²SCAN": 33.5, "PBEsol": 33.8, "LDA": 33.5, "HSE06": 31.7}, "static_permittivity's_principal_values": {"r²SCAN+rVV10": [26.6, 33.4, 35.5], "r²SCAN": [27.0, 34.9, 38.6], "PBEsol": [28.1, 35.5, 37.9], "LDA": [27.8, 32.8, 40.0], "HSE06": [25.8, 32.8, 36.4]}, "mean_optical_permittivity": {"r²SCAN+rVV10": 5.01, "r²SCAN": 4.99, "PBEsol": 5.48, "LDA": 5.47, "HSE06": 4.64}, "Hill_bulk_and_shear_moduli_GPa": {"r²SCAN+rVV10": [205, 67]}, "gap_eV": {"r²SCAN+rVV10": 3.84, "r²SCAN": 3.87, "PBEsol": 3.34, "LDA": 3.36, "HSE06": 4.94}, "lattice_constants_A": {"r²SCAN+rVV10": [5.14, 5.129, 5.098], "r²SCAN": [5.156, 5.142, 5.11], "PBEsol": [5.128, 5.117, 5.087], "LDA": [5.081, 5.072, 5.048], "HSE06": [5.141, 5.123, 5.094]}, "share_of_Hf_and_Zr_with_eight_bonds_of_those_that_vacancies_allow": {"r²SCAN+rVV10": 0.66, "r²SCAN": 0.61, "PBEsol": 0.66, "LDA": 0.83, "HSE06": 0.61}, "what_explains_them_in_r²SCAN+rVV10": {"volume_per_cation_site_A3": 33.6, "density_g_per_cm3": 6.113, "by_element": {"Cd": {"coordination": 6.3, "bond_A": 2.313, "bader_charge_e": 1.35, "mean_born_charge_e": 2.57, "shift_against_O_pm_per_MV_per_cm": 1.24}, "Zr": {"coordination": 6.8, "bond_A": 2.152, "bader_charge_e": 2.69, "mean_born_charge_e": 5.38, "shift_against_O_pm_per_MV_per_cm": 1.17}, "O": {"coordination": 3.5, "bond_A": 2.162, "bader_charge_e": -1.35, "mean_born_charge_e": -2.68}}, "largest_shear_stress_that_the_held_shape_leaves_GPa": 0.7, "anions'_mean_tetragonal_shift_along_a_b_c_A": [0.16, 0.13, 0.01], "vacancies'_and_guest_anions'_sites": [{"what": "anion vacancy", "bonded_sites": ["Cd", "Zr", "Zr", "Zr"], "nearest_dopant_A": 2.1, "nearest_vacancy_A": 3.3}, {"what": "anion vacancy", "bonded_sites": ["Cd", "Zr", "Zr", "Zr"], "nearest_dopant_A": 2.1, "nearest_vacancy_A": 3.3}, {"what": "anion vacancy", "bonded_sites": ["Cd", "Cd", "Zr", "Zr"], "nearest_dopant_A": 2.1, "nearest_vacancy_A": 3.3}], "effective_polar_frequency_per_cm": 256, "ions'_part_of_the_permittivity_33": {"linear": 29.4, "between fields of ±1 MV/cm": 29.5}}}, "monoclinic (P2₁/c)": {"mean_static_permittivity": {"r²SCAN+rVV10": 19.9, "r²SCAN": 20.4, "PBEsol": 20.9, "LDA": 19.6, "HSE06": 19.9}, "static_permittivity's_principal_values": {"r²SCAN+rVV10": [17.4, 20.4, 21.9], "r²SCAN": [17.9, 21.0, 22.4], "PBEsol": [18.2, 21.5, 23.0], "LDA": [17.2, 20.1, 21.7], "HSE06": [17.7, 20.3, 21.8]}, "mean_optical_permittivity": {"r²SCAN+rVV10": 4.77, "r²SCAN": 4.75, "PBEsol": 5.2, "LDA": 5.19, "HSE06": 4.41}, "Hill_bulk_and_shear_moduli_GPa": {"r²SCAN+rVV10": [188, 79]}, "gap_eV": {"r²SCAN+rVV10": 3.54, "r²SCAN": 3.59, "PBEsol": 3.09, "LDA": 3.05, "HSE06": 4.69}, "lattice_constants_A": {"r²SCAN+rVV10": [5.323, 5.168, 5.185], "r²SCAN": [5.341, 5.182, 5.197], "PBEsol": [5.313, 5.159, 5.181], "LDA": [5.266, 5.12, 5.142], "HSE06": [5.327, 5.175, 5.18]}, "what_explains_them_in_r²SCAN+rVV10": {"angles_deg": [90.0, 90.0, 98.3], "volume_per_cation_site_A3": 35.29, "density_g_per_cm3": 5.821, "by_element": {"Cd": {"coordination": 5.6, "bond_A": 2.27, "bader_charge_e": 1.33, "mean_born_charge_e": 2.5, "shift_against_O_pm_per_MV_per_cm": 0.82}, "Zr": {"coordination": 6.4, "bond_A": 2.132, "bader_charge_e": 2.67, "mean_born_charge_e": 5.23, "shift_against_O_pm_per_MV_per_cm": 0.61}, "O": {"coordination": 3.4, "bond_A": 2.141, "bader_charge_e": -1.34, "mean_born_charge_e": -2.61}}, "largest_shear_stress_that_the_held_shape_leaves_GPa": 0.2, "vacancies'_and_guest_anions'_sites": [{"what": "anion vacancy", "bonded_sites": ["Cd", "Zr", "Zr"], "nearest_dopant_A": 2.1, "nearest_vacancy_A": 2.9}, {"what": "anion vacancy", "bonded_sites": ["Cd", "Zr", "Zr"], "nearest_dopant_A": 2.0, "nearest_vacancy_A": 4.8}, {"what": "anion vacancy", "bonded_sites": ["Cd", "Zr", "Zr"], "nearest_dopant_A": 2.0, "nearest_vacancy_A": 2.9}], "effective_polar_frequency_per_cm": 331, "ions'_part_of_the_permittivity_33": {"linear": 15.5, "between fields of ±1 MV/cm": 15.6}}}}, "changes": {"from": "ZrO2, stress-free", "the polar phase's mean static permittivity": {"r²SCAN+rVV10": 7.7, "r²SCAN": 5.4, "PBEsol": 6.9, "HSE06": 4.8, "methods_agree_on_the_sign": "yes"}, "the polar phase's e33, in C/m²": {"r²SCAN+rVV10": 2.47, "r²SCAN": 2.18, "PBEsol": 2.19, "HSE06": 2.19, "methods_agree_on_the_sign": "yes"}, "the polar phase's d33 with its plane clamped, in pm/V": {"r²SCAN+rVV10": 6.62, "r²SCAN": 5.83, "PBEsol": 6.06, "HSE06": 5.7, "methods_agree_on_the_sign": "yes"}, "the tetragonal phase's mean static permittivity": {"r²SCAN+rVV10": -16.9, "r²SCAN": -23.3, "PBEsol": -17.7, "LDA": -6.7, "HSE06": -20.6, "methods_agree_on_the_sign": "yes"}, "the monoclinic phase's mean static permittivity": {"r²SCAN+rVV10": 0.1, "r²SCAN": 0.3, "PBEsol": 0.3, "LDA": 0.1, "HSE06": 0.7, "methods_agree_on_the_sign": "too close to tell"}}, "r²SCAN+rVV10_structure_of_the_polar_phase": {"cell_A": [[10.476, 0.0, 0.0], [0.0, 10.173, 0.0], [0.0, 0.0, 10.275]], "fractional_positions": {"Cd": "0.9835 0.9915 0.9907; 0.7547 0.4945 0.7607; 0.4872 0.4937 0.4953", "Zr": "0.9880 0.9910 0.5059; 0.0164 0.7510 0.7556; 0.0196 0.7551 0.2536; 0.9860 0.4823 0.9988; 0.9769 0.4866 0.5076; 0.0085 0.2518 0.7515; 0.0060 0.2625 0.2619; 0.7597 0.9832 0.7456; 0.7691 0.9971 0.2535; 0.7403 0.7637 0.0139; 0.7576 0.7553 0.4883; 0.7623 0.4912 0.2541; 0.7363 0.2504 0.0019; 0.7325 0.2534 0.5055; 0.4858 0.9969 0.0022; 0.4850 0.9961 0.4917; 0.4971 0.7675 0.7518; 0.5151 0.7585 0.2540; 0.5052 0.4950 0.0037; 0.5123 0.2634 0.7463; 0.5127 0.2620 0.2530; 0.2567 0.9961 0.7504; 0.2620 0.9899 0.2510; 0.2352 0.7567 0.0043; 0.2412 0.7567 0.5054; 0.2478 0.4911 0.7304; 0.2627 0.4945 0.2384; 0.2611 0.2659 0.9794; 0.2354 0.2553 0.4934", "O": "0.8478 0.8340 0.8602; 0.8977 0.8451 0.6184; 0.8721 0.8622 0.3708; 0.8789 0.8420 0.1300; 0.9383 0.5873 0.8337; 0.8166 0.5908 0.5743; 0.9212 0.6015 0.3383; 0.8194 0.5885 0.0711; 0.8779 0.3331 0.8870; 0.8851 0.3403 0.6189; 0.8616 0.3578 0.3776; 0.8881 0.3638 0.1342; 0.9242 0.0778 0.7957; 0.8081 0.0720 0.5652; 0.9289 0.0977 0.3372; 0.8418 0.1071 0.0955; 0.6065 0.8831 0.8777; 0.6374 0.8360 0.6294; 0.6194 0.8898 0.3802; 0.6368 0.8996 0.1280; 0.5677 0.6095 0.8362; 0.6696 0.6489 0.3421; 0.5810 0.6573 0.0911; 0.6102 0.3661 0.8873; 0.6310 0.3762 0.6271; 0.6198 0.3847 0.3715; 0.6391 0.3907 0.1266; 0.6752 0.1345 0.8423; 0.5741 0.1340 0.5969; 0.6718 0.1491 0.3345; 0.5710 0.1510 0.0877; 0.3613 0.8610 0.8717; 0.3870 0.8753 0.6217; 0.3663 0.8540 0.3745; 0.3886 0.8600 0.1222; 0.3663 0.6272 0.6217; 0.4206 0.5951 0.3097; 0.3309 0.5921 0.0631; 0.3707 0.3961 0.8633; 0.3680 0.3488 0.6229; 0.3524 0.3525 0.3571; 0.3943 0.3567 0.1130; 0.4111 0.1158 0.8448; 0.3159 0.0955 0.5766; 0.4237 0.0955 0.3301; 0.3057 0.0953 0.0791; 0.1160 0.8799 0.8748; 0.1401 0.8838 0.6273; 0.1179 0.8871 0.3817; 0.1377 0.8815 0.1328; 0.1948 0.6516 0.8347; 0.0948 0.6338 0.5940; 0.1808 0.6496 0.3409; 0.0858 0.6302 0.0974; 0.1221 0.3904 0.8683; 0.1270 0.3838 0.6179; 0.1066 0.3955 0.3702; 0.1363 0.3478 0.1150; 0.1649 0.1476 0.8429; 0.0736 0.1497 0.5783; 0.1703 0.1505 0.3189"}}, "notes_on_the_results": {"doubts": ["In every method the polar cell lies 30 to 31% of the way from the pure phase to the tetragonal phase, so its piezoelectric constants can be far from an undistorted one's.", "The polar phase's ions don't respond linearly to fields of ±1 MV/cm in r²SCAN+rVV10, so its linear values may hold only for much smaller ones.", "In r²SCAN+rVV10, r²SCAN, PBEsol and HSE06 the tetragonal cell has distorted with the cell's own period, and only 61 to 66% of the Hf and Zr that could have eight bonds keep them. That can halve its permittivity. The other methods are in a less distorted form."]}, "run_times": ["one phase's search with PET-MAD, and its r²SCAN+rVV10 relaxations in our DFT code, 6 runs (93 atoms): 959 to 8,490 s each on 8 vCPUs (AMD EPYC).", "r²SCAN+rVV10 relaxations and responses to fields and strains, for 3 phases, in our DFT code (93 atoms): 2,292 s on 16 vCPUs (AMD EPYC).", "the phases relaxed again in r²SCAN, in our DFT code, with steps from PET-MAD (93 atoms): 191 s on 8 vCPUs (AMD EPYC).", "r²SCAN relaxations and responses to fields and strains, for 3 phases, in our DFT code (93 atoms): 1,478 s on 16 vCPUs (AMD EPYC).", "the phases relaxed again in PBEsol, in our DFT code, with steps from PET-MAD (93 atoms): 130 s on 8 vCPUs (AMD EPYC).", "PBEsol relaxations and responses to fields and strains, for 3 phases, in our DFT code (93 atoms): 1,015 s on 16 vCPUs (AMD EPYC).", "the phases relaxed again in LDA, in our DFT code, with steps from PET-MAD (93 atoms): 210 s on 8 vCPUs (AMD EPYC).", "LDA relaxations and responses to fields and strains, for 2 phases, in our DFT code (93 atoms): 471 s on 16 vCPUs (AMD EPYC).", "HSE06 relaxations and responses to fields and strains, for 3 phases, in our DFT code (93 atoms): 346 s on one H200."]}